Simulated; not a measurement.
{"formula": "CaIr4Sn6", "space_group": "I-42m", "property": "Mössbauer parameters", "of": {"nucleus": "119Sn"}, "method": {"name": "r²SCAN", "program": "dft", "known_error": "In our tests its isomer shifts missed 27 measured ones by 0.12 mm/s on average, and its splittings were typically a quarter off, and too large for tin(II)."}, "notes": ["The parameters are for atoms at rest. Velocities are for the γ ray of 23.87 keV. The splitting has the sign of eQVzz, for the excited level's tabulated quadrupole moment Q of −132 mb (Stone, IAEA, INDC(NDS)-0833, 2021). A site's number counts its element's sites in the structure's order.", "The isomer shift is against CaSnO₃ or SnO₂, from the density at the nucleus by a straight line that is fitted to the measured shifts of 27 sites. How well it ranks similar crystals hasn't been tested.", "Spin–orbit coupling is left out, which can move the gradients at and beside Ir and Sn. In our tests it moved some heavy elements' by next to nothing, and Bi's in Bi₂Se₃ by over half."], "structure": {"cell": {"a": 6.988, "c": 9.683}, "sites": [["Ca", "2a", 0, 0, 0], ["Ir", "8i", 0.1826, 0.1826, 0.4211], ["Sn", "4c", 0, 0.5, 0], ["Sn", "8i", 0.1659, 0.1659, 0.7027]], "relaxed_in": "r²SCAN", "starting_structure": "a calculated one, made by putting other elements into a structure from the Materials Project or the Crystallography Open Database and relaxing it with the learned potential PET-OMat"}, "values": {"sites": {"Sn1": {"isomer_shift_mm_per_s": 1.7, "quadrupole_splitting_mm_per_s": -2.48, "Vzz_1e21_V_per_m2": 29.5, "asymmetry": 0.28, "Vzz_axis": "along c"}, "Sn2": {"isomer_shift_mm_per_s": 1.77, "quadrupole_splitting_mm_per_s": 1.98, "Vzz_1e21_V_per_m2": -23.9, "asymmetry": 0.03, "Vzz_axis": "towards a neighbouring Ir"}}, "mean_isomer_shift_mm_per_s": 1.75}, "ground_state": {"method": "r²SCAN", "program": "dft", "energy_above_hull_meV_per_atom": 0, "magnetic_order": "none"}, "notes_on_the_results": {"notes": ["By Löwdin's projections, Sn1's valence shell holds 1.40 s and 2.64 p electrons, of which the p orbital along the axis of Vzz holds 0.66 electrons, and the two across it 0.99 each on average; Sn2's valence shell holds 1.43 s and 2.66 p electrons, of which the p orbital along the axis of Vzz holds 1.03 electrons, and the two across it 0.81 each on average. These counts move charge from anions to cations, so they compare only between sites with like neighbours, and to about 0.03 electron. In our tests such counts followed large changes of a gradient, but not always those of about 10%. In a few test crystals an s electron was worth about +3.6 mm/s of shift, and a p electron −0.4."]}, "run_times": {"this_property": ["r²SCAN single point with electric field gradients (11 atoms, 9×9×9 k-mesh): 13 s on 16 vCPUs (AMD EPYC).", "r²SCAN single point with electric field gradients (11 atoms, 7×7×7 k-mesh): 29 s on 4 vCPUs (AMD EPYC).", "r²SCAN single point (11 atoms, 7×7×7 k-mesh): 40 s on 4 vCPUs (AMD EPYC).", "Together these used 8.1 vCPU-minutes."]}}